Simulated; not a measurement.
{"formula": "BiInO3", "space_group": "Pna2_1", "property": "phonon spectrum", "method": {"name": "harmonic phonons by finite displacements in r²SCAN", "program": "The DFT code for the forces and phonopy 4.13 for the interpolation, with our own scripts for the force constants and sums", "known_error": "In our tests of r²SCAN on insulators without moments, the highest optical frequency at Γ, without any longitudinal shift, was typically 1.3% from the measured one (91 crystals) and the entropy at 298 K 1.2% (62), with nine in ten within about 6 and 4%, but one soft polar mode was 30% too low."}, "notes": ["The force constants are from frozen waves at 8 distinct wavevectors, on a superlattice that is at least 11 Å across.", "The LO–TO splitting is from Born charges and ε∞ found by perturbation theory with r²SCAN.", "The sums over the modes are given whether or not the crystal survives to each temperature, and leave out anharmonicity and thermal expansion.", "An instability between the calculated wavevectors could be missed, as could a weak one to a uniform strain.", "The Debye temperature is that of a Debye spectrum with the same mean frequency, and can lie far from the usual one, which rests on the sound waves.", "The dispersion's lines are in the reciprocal axes of the conventional cell, and run from Γ up to the wave that doubles the primitive cell. A point with * is interpolated, which is least sure for the lowest branches, and can make a real mode imaginary. At ζ = 0 the longitudinal modes have their shift for that direction.", "Wavevectors q are in the reciprocal axes of the conventional cell.", "The vibrations are calculated without spin–orbit coupling, which can shift them with such heavy atoms.", "The remaining notes are on the crystal's structure and ground state.", "With spin–orbit coupling a gap in r²SCAN is usually too narrow, so it needn't be nearer the real one than the gap without."], "values": {"has_imaginary_modes": false, "highest_frequency_cm-1": 595, "optical_frequencies_at_gamma_cm-1": [63, 65, 65, 70, 74, 84, 99, 108, 112, 112, 120, 123, 124, 130, 149, 154, 172, 177, 197, 204, 208, 213, 217, 221, 222, 245, 249, 257, 260, 264, 266, 307, 308, 319, 331, 333, 341, 360, 363, 371, 373, 397, 412, 418, 418, 448, 468, 487, 495, 498, 514, 525, 527, 530, 537, 576, 595], "frequencies_at_zone_boundary_cm-1": {"q = (0, 0, 1/2)": [45, 45, 47, 47, 68, 68, 75, 75, 91, 91, 93, 93, 118, 118, 120, 120, 151, 151, 166, 166, 189, 189, 211, 211, 217, 217, 218, 218, 251, 251, 252, 252, 276, 276, 314, 314, 328, 328, 333, 333, 367, 367, 392, 392, 418, 418, 428, 428, 477, 477, 482, 482, 516, 516, 524, 524, 554, 554, 589, 589], "q = (0, 1/2, 1/2)": [52, 52, 66, 66, 72, 72, 78, 78, 83, 83, 88, 88, 132, 132, 149, 149, 160, 160, 168, 168, 181, 181, 194, 194, 207, 207, 224, 224, 250, 250, 257, 257, 280, 280, 310, 310, 333, 333, 350, 350, 381, 381, 395, 395, 414, 414, 432, 432, 455, 455, 483, 483, 499, 499, 521, 521, 578, 578, 586, 586], "q = (1/2, 0, 0)": [54, 54, 61, 61, 68, 68, 74, 74, 89, 89, 99, 99, 125, 125, 152, 152, 165, 165, 173, 173, 176, 176, 199, 199, 218, 218, 220, 220, 234, 234, 274, 274, 283, 283, 289, 289, 341, 341, 348, 348, 377, 377, 389, 389, 428, 428, 438, 438, 457, 457, 488, 488, 507, 507, 510, 510, 574, 574, 585, 585], "q = (1/2, 1/2, 0)": [55, 55, 60, 60, 70, 70, 80, 80, 86, 86, 104, 104, 112, 112, 123, 123, 142, 142, 180, 180, 183, 183, 194, 194, 203, 203, 210, 210, 223, 223, 255, 255, 301, 301, 303, 303, 332, 332, 348, 348, 376, 376, 380, 380, 405, 405, 455, 455, 486, 486, 491, 491, 511, 511, 514, 514, 563, 563, 577, 577], "q = (0, 1/2, 0)": [56, 56, 62, 62, 70, 70, 74, 74, 87, 87, 103, 103, 118, 118, 141, 141, 163, 163, 170, 170, 180, 180, 183, 183, 212, 212, 226, 226, 250, 250, 266, 266, 277, 277, 304, 304, 339, 339, 353, 353, 378, 378, 392, 392, 403, 403, 435, 435, 457, 457, 494, 494, 502, 502, 520, 520, 572, 572, 586, 586], "q = (1/2, 0, 1/2)": [58, 58, 58, 58, 72, 72, 72, 72, 88, 88, 88, 88, 147, 147, 147, 147, 170, 170, 170, 170, 186, 186, 186, 186, 217, 217, 217, 217, 247, 247, 247, 247, 288, 288, 288, 288, 349, 349, 349, 349, 380, 380, 380, 380, 438, 438, 438, 438, 473, 473, 473, 473, 500, 500, 500, 500, 584, 584, 584, 584], "q = (1/2, 1/2, 1/2)": [60, 60, 65, 65, 71, 71, 73, 73, 93, 93, 94, 94, 115, 115, 118, 118, 168, 168, 168, 168, 185, 185, 187, 187, 201, 201, 213, 213, 231, 231, 234, 234, 292, 292, 300, 300, 331, 331, 359, 359, 377, 377, 385, 385, 433, 433, 435, 435, 470, 470, 500, 500, 504, 504, 513, 513, 572, 572, 576, 576]}, "dispersion_cm-1": {"(ζ, 0, 0)": {"ζ = 0": [0, 0, 0, 63, 65, 65, 70, 76, 84, 99, 108, 112, 113, 123, 124, 130, 136, 149, 154, 175, 177, 197, 204, 213, 217, 219, 221, 245, 249, 254, 257, 264, 266, 307, 308, 319, 323, 331, 333, 358, 363, 371, 373, 389, 397, 412, 418, 448, 468, 471, 495, 498, 506, 514, 525, 527, 534, 576, 580, 595], "ζ = 1/4*": [31, 36, 61, 65, 67, 70, 71, 78, 85, 89, 99, 104, 125, 128, 129, 142, 143, 152, 163, 177, 178, 192, 202, 208, 209, 216, 227, 237, 241, 248, 258, 273, 276, 294, 296, 303, 333, 336, 342, 354, 368, 375, 377, 400, 403, 410, 431, 445, 469, 473, 481, 491, 499, 509, 518, 523, 559, 575, 580, 593], "ζ = 1/2": [54, 54, 61, 61, 68, 68, 74, 74, 89, 89, 99, 99, 125, 125, 152, 152, 165, 165, 173, 173, 176, 176, 199, 199, 218, 218, 220, 220, 234, 234, 274, 274, 283, 283, 289, 289, 341, 341, 348, 348, 377, 377, 389, 389, 428, 428, 438, 438, 457, 457, 488, 488, 507, 507, 510, 510, 574, 574, 585, 585]}, "(0, ζ, 0)": {"ζ = 0": [0, 0, 0, 63, 65, 70, 74, 80, 99, 104, 108, 112, 112, 120, 123, 130, 138, 149, 165, 172, 177, 197, 208, 213, 217, 219, 222, 245, 248, 257, 260, 264, 266, 271, 307, 308, 328, 331, 341, 360, 363, 371, 373, 385, 412, 418, 418, 448, 462, 480, 487, 495, 498, 514, 527, 530, 537, 576, 579, 595], "ζ = 1/4*": [34, 34, 61, 63, 71, 74, 75, 83, 89, 92, 97, 103, 124, 125, 130, 133, 140, 152, 169, 170, 193, 194, 200, 202, 215, 217, 221, 238, 248, 251, 259, 266, 272, 274, 299, 308, 321, 336, 347, 369, 370, 374, 375, 390, 408, 417, 425, 436, 466, 466, 488, 500, 501, 508, 511, 530, 561, 576, 577, 593], "ζ = 1/2": [56, 56, 62, 62, 70, 70, 74, 74, 87, 87, 103, 103, 118, 118, 141, 141, 163, 163, 170, 170, 180, 180, 183, 183, 212, 212, 226, 226, 250, 250, 266, 266, 277, 277, 304, 304, 339, 339, 353, 353, 378, 378, 392, 392, 403, 403, 435, 435, 457, 457, 494, 494, 502, 502, 520, 520, 572, 572, 586, 586]}, "(0, 0, ζ)": {"ζ = 0": [0, 0, 0, 63, 65, 66, 70, 74, 84, 99, 108, 112, 112, 120, 124, 124, 130, 153, 154, 172, 177, 204, 204, 208, 213, 221, 222, 223, 245, 249, 260, 264, 265, 291, 308, 314, 319, 331, 333, 341, 360, 371, 373, 397, 412, 417, 418, 448, 468, 475, 487, 495, 510, 525, 527, 530, 537, 564, 576, 595], "ζ = 1/4*": [24, 26, 42, 59, 61, 66, 69, 77, 87, 96, 101, 105, 114, 119, 122, 122, 139, 154, 158, 171, 180, 199, 208, 208, 215, 220, 220, 221, 246, 249, 259, 259, 264, 288, 311, 317, 318, 331, 334, 337, 362, 370, 379, 399, 413, 417, 418, 443, 470, 478, 486, 489, 511, 524, 525, 525, 545, 561, 581, 594], "ζ = 1/2": [45, 45, 47, 47, 68, 68, 75, 75, 91, 91, 93, 93, 118, 118, 120, 120, 151, 151, 166, 166, 189, 189, 211, 211, 217, 217, 218, 218, 251, 251, 252, 252, 276, 276, 314, 314, 328, 328, 333, 333, 367, 367, 392, 392, 418, 418, 428, 428, 477, 477, 482, 482, 516, 516, 524, 524, 554, 554, 589, 589]}}, "density_of_states": {"bin_width_cm-1": 40, "percent_of_modes": [1, 12, 9, 8, 10, 9, 7, 5, 7, 7, 5, 4, 9, 1, 6]}, "mean_frequency_cm-1": 278, "mean_frequency_by_element_cm-1": {"Bi": 103, "In": 171, "O": 372}, "debye_temperature_of_the_mean_frequency_K": 534, "widest_gap_cm-1": 0, "zero_point_energy_meV_per_atom": 51.8, "vibrational_free_energy_meV_per_atom": {"50 K": 51, "100 K": 49, "200 K": 35, "298 K": 13, "600 K": -93, "1000 K": -291}, "vibrational_entropy_J_per_K_mol_atoms": {"50 K": 2.7, "100 K": 7.8, "200 K": 17.6, "298 K": 25.3, "600 K": 41.1, "1000 K": 53.5}, "isochoric_heat_capacity_J_per_K_mol_atoms": {"50 K": 4.9, "100 K": 10.5, "200 K": 17.6, "298 K": 20.9, "600 K": 23.8, "1000 K": 24.5}, "isochoric_specific_heat_at_298_K_J_per_g_K": 0.281, "mean_on_site_force_constant_N_per_m": {"Bi": 192, "In": 248, "O": 147}, "rms_displacement_along_one_axis_at_298_K_Å": {"Bi": 0.082, "In": 0.072, "O": 0.091}, "rms_displacement_along_one_axis_at_0_K_Å": {"Bi": 0.032, "In": 0.033, "O": 0.059}, "rms_displacement_by_axis_at_298_K_Å": {"Bi": {"a": 0.079, "b": 0.081, "c": 0.085}, "In": {"a": 0.07, "b": 0.07, "c": 0.075}, "O": {"a": 0.092, "b": 0.088, "c": 0.093}}}, "structure": {"cell": {"a": 5.965, "b": 5.624, "c": 8.436}, "sites": [["Bi", "4a", 0.062, 0.0049, 0], ["In", "4a", 0.0023, 0.5023, 0.2208], ["O", "4a", 0.0457, 0.611, 0.4619], ["O", "4a", 0.1671, 0.163, 0.2254], ["O", "4a", 0.2045, 0.197, 0.6427]], "relaxed_in": "r²SCAN", "starting_structure": "a calculated one from the Materials Project"}, "ground_state": {"method": "r²SCAN", "program": "dft", "energy_above_hull_meV_per_atom": 29, "magnetic_order": "none"}, "notes_on_the_results": {"notes": ["The optical frequencies at Γ are without the shift of the longitudinal modes, which takes none above the highest.", "The zone's boundary is listed only where a wave doubles the cell. The softest mode there has 69% of its kinetic energy on Bi and 23% on In, and moves the atoms mostly along b. Bi moves furthest.", "The spectrum has no gap wider than 6 cm⁻¹.", "The remaining notes are on the crystal's structure and ground state.", "Without spin–orbit coupling, a wide gap in r²SCAN of an oxide of Bi is typically within about 10% of the measured edge of absorption."]}, "run_times": {"this_property": ["r²SCAN single point, 31 runs (20 atoms, 32 k-points): 16 to 36 s each on 4 vCPUs, summing to 11 min.", "r²SCAN single point, 105 runs (40 atoms, 16 k-points): 13 to 27 s each on 16 vCPUs (AMD EPYC), summing to 35 min.", "r²SCAN DFPT permittivity and Born charges with their ground state (20 atoms, 36 k-points, further k-points of its own for the field's response): 14 s on 16 vCPUs (AMD EPYC).", "phonopy, phonon spectrum and thermal properties from given force constants (20 atoms): 3 s on 4 vCPUs (AMD EPYC).", "phonopy, phonon density of states from given force constants (20 atoms): 3 s on 4 vCPUs (AMD EPYC).", "phonopy, phonon dispersion from given force constants (20 atoms): 2 s on 4 vCPUs (AMD EPYC).", "Together these used 10 vCPU-hours."]}}